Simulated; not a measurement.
{"formula": "Mg14SiBi", "space_group": "Amm2", "property": "orbital make-up of the electronic states", "method": {"name": "r²SCAN, with Löwdin's projections of the states", "program": "our DFT code", "known_error": "In our tests on 61 crystals, our DFT code and VASP agreed within 0.05 eV on a centre and 1 point on a share nine times in ten, but another choice of orbitals often changes a share by 10 to 60% of itself, and typically moves a centre by 0.1 eV, or by 0.3 for an early metal's d and 0.7 for a metal's p."}, "notes": ["Our DFT code projects the states on free atoms' orbitals, made orthogonal by Löwdin's method, and our own script averages over energy, so counts and shares are approximate.", "A shell's centre is the mean energy of the middle 80% of its filled states, over all its element's atoms, and its marks are the means around their 10% and 90% points. Its count includes its share of the bonds, so a formally empty shell has one too.", "Energies are from the Fermi level, and states are counted down to −17 eV. A shell may have gaps between its marks, so its centre is a mean and needn't be a level. Weight in a distant band can pull a mark far out, and the centre too.", "Densities of states are of both spins, and are converged to about 5%, except beside narrow peaks and in dips. Those at the Fermi level are averaged over about 0.1 eV, so beside a steep edge they take in its tail.", "These states are calculated without spin–orbit coupling, which would split Bi 6p."], "caution": "Some of these results are doubtful; see the notes after them.", "structure": {"cell": {"a": 10.201, "b": 6.495, "c": 10.837}, "sites": [["Mg", "2a", 0, 0, 0.0012], ["Mg", "2a", 0, 0, 0.5], ["Mg", "4c", 0.2442, 0, 0.6746], ["Mg", "4c", 0.2555, 0, 0.1719], ["Mg", "4d", 0, 0.247, 0.2523], ["Mg", "4e", 0.5, 0.2477, 0.7524], ["Mg", "8f", 0.2552, 0.2412, 0.9233], ["Si", "2b", 0.5, 0, 0.0133], ["Bi", "2b", 0.5, 0, 0.5059]], "relaxed_in": "r²SCAN", "starting_structure": "a calculated one from the Alexandria database"}, "values": {"filled_shells": {"Si 3p": {"electrons_per_atom": 3.7, "centre_eV": -2.8, "lower_mark_eV": -5.3, "upper_mark_eV": -0.7}, "Bi 6s": {"electrons_per_atom": 1.9, "centre_eV": -11.48, "lower_mark_eV": -12.0, "upper_mark_eV": -5.3}, "Bi 6p": {"electrons_per_atom": 4.3, "centre_eV": -3.53, "lower_mark_eV": -6.1, "upper_mark_eV": -1.1}}, "states_at_the_fermi_level_per_eV_per_atom": 0.35, "mean_states_per_eV_per_atom_in_ranges_from_the_fermi_level": {"−1.5 to 0 eV": 0.36, "−0.3 to 0 eV": 0.35, "0 to 0.3 eV": 0.42, "0 to 1.5 eV": 0.44}, "shares_at_the_fermi_level_percent": {"Si 3p": 7, "Bi 6p": 4, "the rest": 88}, "states_at_the_fermi_level_per_eV_per_atom_of_its_element": {"Si 3p": 0.39, "Bi 6s": 0.016, "Bi 6p": 0.24}}, "ground_state": {"method": "r²SCAN", "program": "our DFT code", "energy_above_hull_meV_per_atom": 123, "magnetic_order": "none"}, "notes_on_the_results": {"notes": ["Within 1.5 eV of the Fermi level the density of states, per eV and atom and averaged over about 0.1 eV, is highest (0.48) at the upper end of that range. Within 1.5 eV of the Fermi level it is lowest (0.31) at −0.65 eV.", "The rest of the states lies in shells that aren't named, such as most elements' outer s, or in no orbital, as between the atoms. At the Fermi level it is so large that the named shells are a poor description. Most metals' empty p shells aren't projected on, so their neighbours' counts and shares take in part of that weight.", "The remaining notes are on the crystal's structure and ground state.", "Another structure of this formula, one from the Materials Project in space group P-6m2, lies 23 meV per atom below the crystal."]}, "run_times": {"this_property": ["Our DFT code, r²SCAN single point with density of states (16 atoms, 196 k-points, 1,008-point k-mesh for the density of states): 87 s on 16 vCPUs (Intel Xeon)."]}}